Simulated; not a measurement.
{"material": "A free film of monoclinic (P2₁/c) HfO2 with (-111) faces, 5 layers of cations thick, at its crystal's own lattice, with 4 × (O replaced by NH) on each face of the cell", "series": ["A free film of monoclinic (P2₁/c) HfO2 with (-111) faces, 5 layers of cations thick, at its crystal's own lattice, with both faces ended alike. What changes is the ending.", "A free film of monoclinic (P2₁/c) HfO2 with (-111) faces, 5 layers of cations thick, at its crystal's own lattice, with n × (O replaced by NH) on each face of the cell. What changes is the number n.", "A free film of a compound in the phase monoclinic (P2₁/c) with (-111) faces, 5 layers of cations thick, at its crystal's own lattice, with 4 × (O replaced by NH) on each face of the cell. What changes is the compound.", "A free film of HfO2 with faces that come from the fluorite cube's {111}, 5 layers of cations thick, at its crystal's own lattice, with 4 × (O replaced by NH) on each face of the cell. What changes is the phase and its face."], "method": "Plane-wave PAW DFT in VASP 6.6.1, with static nuclei and a 600 eV cutoff, on a neutral periodic film of Hf20O32N8H8 with 14 Å of vacuum and a dipole correction. It was cut from the crystal's r²SCAN+rVV10 structure (indexed on a cell of 5.087, 5.183 and 5.249 Å at 90.0°, 99.3° and 90.0°), with a face of 6.693 × 7.262 Å at 63.7°. Energies are on a 1×2 k-mesh that is shifted off Γ. Levels are on a 2×2 one with Γ, which can miss a band's edge, and so are HSE06's energies, as differences from r²SCAN+rVV10's. One-shot HSE06 is HSE06's energy and levels on r²SCAN+rVV10's orbitals, without self-consistency. There is no vibrational energy, substrate or electrode. The learned potential PET-MAD, with an electrostatic term of ours, relaxed 1819 arrangements of a face on 3 cuts of the crystal, with the inside held, and then 74 whole films. It also relaxed 3 starts made from the forms that like films take at another thickness or strain, in a smaller cell or in a like compound. This film comes from such a start. With steps from PET-MAD, r²SCAN+rVV10 relaxed 6 structures, and this is the lowest that keeps the phase. The others ended +0.08, +0.16, +0.23, +0.31 and +0.31 eV from it. No larger cell was searched, and no other phase unless this film or a like one fell into it. Every atom was free, with no symmetry. The other functionals' values are single points on that structure and on its crystal's. By our own marks, a film keeps its phase if at most a twentieth of its middle layers' bonds break, as few are new, and as vectors they lie within 0.42 Å of the crystal's on average. A bond that moves by over 1.2 Å counts as broken.", "known_errors": ["We have no measured energy for this sort of ending.", "The crystals' ionisation energies in HSE06, one-shot or self-consistent, against 9 from photoemission on oxides and GaN: 7% off on average (our mark is 10%), and 3 are too large in size; the changes between them are 71% off (mark 50%), and 24 of 27 go the right way. This missed our marks.", "A search with twice the effort, from another seed, found a lower form, by over 0.02 J/m², in 3 of 34 films with an ending or moved ions that keep their phase. The largest gain was 0.09 J/m², or 8% of their mean surface energy.", "The records give the forms so found, but a film with no such start may have missed as much.", "With hydrogen on the faces, the levels depend on which of several nearly tied arrangements is lowest. In 33 of our first 94 watered films with several forms, those within 0.1 eV of each other differed by over 0.5 eV in the vacuum's step, and by up to 1.9 eV, or 30% of an ionisation energy.", "In PBEsol, Quantum ESPRESSO's energies for each area differ from VASP's by 1.1% on average, in 82 of our bare films.", "On average over the 348 of our bare HfO2 films that had both, one-shot HSE06 differs from self-consistent HSE06 by 0.3% in the energy for each area, +0.05 eV (+0.6%) in the ionisation energy and +0.13 eV (+2.5%) in the gap.", "Another code, our DFT code, with its own PAW files, puts the polar, antipolar and tetragonal crystals' r²SCAN+rVV10 energies over the monoclinic's within 2.1 meV per cation of VASP's, and within 3.5%."], "thickness_at_the_crystal's_density_nm": 1.57, "r²SCAN+rVV10_phase": "Of the 50 bonds that its middle has as cut, it has broken 0, and it has made 0 new. As vectors they lie 0.06 Å from the crystal's. The coordination there is 6.7. So it keeps its phase.", "energies": {"about": "The film's energy over that of its crystal and the gases, for the area of its two faces, so it's their mean. The cell takes up 8 NH3 and gives off 8 H2O, as free molecules at 0 K.", "surface_energy_J_per_m2": {"r²SCAN+rVV10": 3.125, "r²SCAN": 2.931, "PBEsol": 2.657, "LDA": 2.874, "one-shot HSE06": 2.669, "spread_as_percent_of_the_main_value": 15}, "the_compound's_usual_phase": "monoclinic (P2₁/c)", "the_film's_energy_over_that_phase's_crystal_and_the_gases_meV_per_cation": {"r²SCAN+rVV10": 849.7, "r²SCAN": 796.9, "PBEsol": 722.5, "LDA": 781.5, "one-shot HSE06": 725.6}, "coverage": "9.18 × (O replaced by NH) per nm²", "energy_of_the_change_from_the_bare_film_eV": {"for": "each (O replaced by NH)", "r²SCAN+rVV10": 1.102, "r²SCAN": 1.134, "PBEsol": 1.005, "LDA": 1.005, "one-shot HSE06": 1.046, "methods_agree_on_the_sign": "yes"}}, "r²SCAN+rVV10_stress": {"about": "The film's stress beyond its crystal's, as the mean of its two faces. It's positive where a face would shrink, and x is along the cell's first axis.", "surface_stress_N_per_m": {"xx": 1.57, "yy": 2.09, "xy": -0.54}}, "levels_eV": {"the_top's_vacuum_over_the_bottom's": {"r²SCAN+rVV10": 0.0, "r²SCAN": 0.0, "PBEsol": 0.0, "LDA": 0.0}, "about_the_edges": "Against the vacuum beside each face. The film's own edges are its last filled and first empty levels, wherever in the film they lie. The crystal's edges are those of the bulk, placed by the mean potential at the middle layers' cations, so they leave out surface states and confinement.", "the_film's_own_edges": {"r²SCAN+rVV10": {"top": {"ionisation_energy": 4.73, "electron_affinity": 0.86}, "bottom": {"ionisation_energy": 4.73, "electron_affinity": 0.86}, "gap": 3.87}, "one-shot HSE06": {"top": {"ionisation_energy": 5.33, "electron_affinity": 0.79}, "bottom": {"ionisation_energy": 5.33, "electron_affinity": 0.79}, "gap": 4.54}}, "the_crystal's_edges": {"r²SCAN+rVV10": {"top": {"ionisation_energy": 4.9, "electron_affinity": 0.34}, "bottom": {"ionisation_energy": 4.89, "electron_affinity": 0.34}, "gap": 4.56}, "one-shot HSE06": {"top": {"ionisation_energy": 5.63, "electron_affinity": -0.12}, "bottom": {"ionisation_energy": 5.63, "electron_affinity": -0.12}, "gap": 5.75}}, "change_in_the_crystal's_ionisation_energy_from_the_bare_film_as_the_faces'_mean": {"r²SCAN+rVV10": -2.38, "one-shot HSE06": -2.39, "methods_agree_on_the_sign": "yes"}}, "r²SCAN+rVV10_structure": {"about": "Coordinations are Hoppe's effective ones, with their weighted bond lengths. An anion's charge is Bader's, with its hydrogens'. A face's anions are those down to 1.2 Å under its outer layer of cations.", "space_group_within_0.05_A": "P-1", "its_cut_leaves_two_like_faces": true, "the_crystal": {"coordination": 6.8, "bond_A": 2.125, "bader_charge_e": 2.65, "anions": ["4 O on 3 cations at 2.08 Å, -1.30 e", "4 O on 4 cations at 2.19 Å, -1.35 e"]}, "layers_of_cations_from_the_top": {"coordination": [6.0, 6.8, 6.7, 6.8, 6.0], "bond_A": [2.138, 2.136, 2.122, 2.136, 2.138], "bader_charge_e": [2.56, 2.63, 2.65, 2.63, 2.56]}, "spacings_between_them_A": [3.115, 3.144, 3.144, 3.115], "their_changes_from_the_crystal's_percent": [-0.6, 0.3, 0.3, -0.6], "each_face's_anions_and_any_foreign_ones_inside": {"top": ["2 NH on 3 cations at 2.25 Å, -1.25 e", "1 NH2 on 2 cations at 2.28 Å, -0.63 e", "3 O on 3 cations at 2.10 Å, -1.32 e", "2 O on 4 cations at 2.17 Å, -1.35 e"], "bottom": ["2 NH on 3 cations at 2.25 Å, -1.25 e", "1 NH2 on 2 cations at 2.28 Å, -0.63 e", "3 O on 3 cations at 2.10 Å, -1.32 e", "2 O on 4 cations at 2.17 Å, -1.35 e"], "inside": ["2 N on 4 cations at 2.13 Å, -1.68 e"]}, "cell_A": [[6.693, 0.0, 0.0], [3.221, 6.509, 0.0], [0.0, 0.0, 30.9]], "fractional_positions": {"H": "0.8817 0.1005 0.7733; 0.7325 0.3505 0.7698; 0.1240 0.3452 0.7690; 0.7047 0.8421 0.7656; 0.0217 0.0360 0.2344; 0.6023 0.5330 0.2310; 0.9938 0.5276 0.2302; 0.8446 0.7775 0.2267", "N": "0.7784 0.2159 0.7538; 0.1587 0.3317 0.7367; 0.6906 0.8573 0.7326; 0.4594 0.7076 0.6305; 0.2670 0.1704 0.3694; 0.0358 0.0207 0.2673; 0.5676 0.5464 0.2633; 0.9479 0.6622 0.2462", "O": "0.4008 0.5128 0.7156; 0.1256 0.8866 0.7108; 0.8096 0.5221 0.6832; 0.3535 0.0620 0.6753; 0.7252 0.1661 0.6663; 0.0965 0.5951 0.6443; 0.0139 0.2282 0.6247; 0.7040 0.8794 0.6076; 0.4242 0.2588 0.5985; 0.1021 0.9049 0.5797; 0.6684 0.4234 0.5728; 0.0243 0.5452 0.5627; 0.3993 0.9640 0.5397; 0.7585 0.0802 0.5280; 0.3210 0.6029 0.5217; 0.0012 0.2500 0.5055; 0.7254 0.6280 0.4945; 0.4055 0.2750 0.4783; 0.9680 0.7978 0.4720; 0.3272 0.9140 0.4603; 0.7022 0.3327 0.4372; 0.0580 0.4546 0.4271; 0.6244 0.9731 0.4203; 0.3024 0.6191 0.4015; 0.0225 0.9985 0.3924; 0.7125 0.6498 0.3753; 0.6300 0.2829 0.3557; 0.0012 0.7120 0.3336; 0.3730 0.8161 0.3247; 0.9169 0.3560 0.3168; 0.6008 0.9915 0.2892; 0.3256 0.3653 0.2844", "Hf": "0.5166 0.1905 0.7146; 0.0422 0.6396 0.7065; 0.4757 0.7414 0.6954; 0.0053 0.1931 0.6938; 0.8153 0.5673 0.6133; 0.3461 0.0121 0.6042; 0.7766 0.1198 0.5989; 0.3070 0.5679 0.5906; 0.1214 0.9401 0.5112; 0.6475 0.3869 0.5020; 0.0791 0.4911 0.4980; 0.6051 0.9379 0.4887; 0.4195 0.3101 0.4093; 0.9499 0.7581 0.4011; 0.3805 0.8659 0.3957; 0.9112 0.3107 0.3867; 0.7211 0.6850 0.3062; 0.2507 0.1367 0.3046; 0.6842 0.2385 0.2935; 0.2098 0.6876 0.2854"}}, "run_times": ["a crystal's r²SCAN+rVV10 relaxation in VASP, with steps from PET-MAD (12 atoms): 473 s on 16 vCPUs (AMD EPYC).", "a search of the faces with the learned potential PET-MAD, 7 runs (60 to 68 atoms): 224 to 850 s each on 16 vCPUs (AMD EPYC, Intel Xeon).", "a film's r²SCAN+rVV10 relaxation in VASP, with steps from PET-MAD, 7 runs (60 to 68 atoms): 786 to 1,028 s each on 16 vCPUs (AMD EPYC, Intel Xeon).", "relaxations with the learned potential PET-MAD, 4 runs (60 to 68 atoms): 34 to 51 s each on 8 vCPUs (AMD EPYC, Intel Xeon).", "a film's single points in VASP, in r²SCAN+rVV10, r²SCAN, PBEsol and the LDA, with Bader's charges by critic2, 2 runs (60 to 68 atoms): 738 to 947 s each on 16 vCPUs (AMD EPYC).", "a film's one-shot HSE06 single point in VASP, after one in r²SCAN+rVV10, 2 runs (60 to 68 atoms): 966 to 1,328 s each on 16 vCPUs (AMD EPYC, Intel Xeon).", "a crystal's single points in VASP, in r²SCAN+rVV10, r²SCAN, PBEsol and the LDA, with Bader's charges by critic2 (12 atoms): 213 s on 8 vCPUs (AMD EPYC).", "a crystal's one-shot HSE06 single point in VASP, after one in r²SCAN+rVV10, 2 runs (12 atoms): 135 to 283 s each on 8 vCPUs (AMD EPYC).", "a crystal's single points in VASP, in r²SCAN+rVV10, r²SCAN, PBEsol and the LDA, with Bader's charges by critic2 (12 atoms): 176 s on 16 vCPUs (AMD EPYC).", "a molecule's r²SCAN+rVV10 relaxation in VASP, and its single points in the other functionals, 2 runs (3 to 4 atoms): 344 to 457 s each on 16 vCPUs (AMD EPYC, Intel Xeon)."]}